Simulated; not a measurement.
{"formula": "CaPd3B", "space_group": "Cmcm", "property": "plasma frequency and Fermi velocity", "method": {"name": "r²SCAN", "program": "The DFT code and BoltzTraP2 26.3.1", "known_error": "In our tests on 28 metals, its plasma frequencies missed the measured ones by 13% in the median and were mostly too high, most of all in the magnets Fe and FeSn, at 1.7 and 2.6 times the measured."}, "notes": ["BoltzTraP2 interpolated the bands from 1446 irreducible k-points. The sums over the Fermi surface are at 300 K, without spin–orbit coupling. The plasma frequency is Drude's, unscreened. All electrons are taken to have one mean free path λ, which isn't calculated. Correlations that make electrons heavier are left out."], "values": {"plasma_frequency_eV": 3.73, "rms_fermi_velocity_1e5_m_per_s": 4.11, "resistivity_times_mean_free_path_1e-16_ohm_m2": 16.0, "lowest_plasma_frequency_eV": 2.78, "highest_plasma_frequency_eV": 4.19, "resistivity_times_mean_free_path_along_best_axis_1e-16_ohm_m2": 12.3, "resistivity_times_mean_free_path_along_worst_axis_1e-16_ohm_m2": 32.2}, "structure": {"cell": {"a": 5.887, "b": 6.229, "c": 8.526}, "sites": [["Ca", "4c", 0, 0.4819, 0.25], ["Pd", "4c", 0, 0.9601, 0.25], ["Pd", "8d", 0.25, 0.25, 0], ["B", "4a", 0, 0, 0]], "relaxed_in": "r²SCAN", "starting_structure": "a calculated one from the Alexandria database"}, "ground_state": {"method": "r²SCAN", "program": "dft", "energy_above_hull_meV_per_atom": 87, "magnetic_order": "none"}, "notes_on_the_results": {"notes": ["The plasma frequency is 4.19 eV along c, 4.06 along b and 2.78 along a, with a root mean square of 3.73. On their own k-mesh, these sums have 0.49 states per eV and atom at the Fermi level.", "The resistivity times λ is 12.3 × 10⁻¹⁶ Ω m² along c, 13.2 along b and 32.2 along a, with a harmonic mean of 16.0."]}, "run_times": {"this_property": ["r²SCAN single point with band energies, 8 runs (10 atoms, 300 k-points): from 10 s (bands at 100 k-points) to 35 s (bands at 723 k-points) on 16 vCPUs (Intel Xeon), summing to 2.8 min.", "BoltzTraP2, band interpolation and Boltzmann transport, 4 runs (10 atoms): from 4 s (6 bands, 100 irreducible k-points) to 14 s (6 bands, 1,446 irreducible k-points) on 4 vCPUs (AMD EPYC), summing to 30 s.", "Together these used 46 vCPU-minutes."]}}